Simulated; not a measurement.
{"formula": "TlVO2(TeO3)", "space_group": "Pna2_1", "property": "band gap", "method": {"name": "HSE06, without phonons or spin–orbit coupling, but for the values that name the coupling", "program": "dft", "known_error": "In our tests on 25 oxides of early transition metals to which it gave 2 to 4 eV, HSE06 missed the measured gap, mostly an edge of absorption, by 0.4 eV on average, and was usually too wide."}, "notes": ["The change that spin–orbit coupling makes to the gap is from HSE06 made self-consistent with it.", "Coordinates of k are in the reciprocal axes of the conventional cell."], "values": {"band_gap_eV": 3.54, "gap_type": "indirect, but nearly direct", "valence_top_at": "zone-boundary point k = (0, 0.5, 0.5)", "conduction_bottom_at": "Γ", "least_direct_gap_eV": 3.57, "least_direct_gap_at": "Γ", "band_gap_with_spin_orbit_eV": 3.51, "least_direct_gap_with_spin_orbit_eV": 3.54}, "structure": {"cell": {"a": 7.287, "b": 8.646, "c": 7.902}, "sites": [["Tl", "4a", 0.0273, 0.1055, 0], ["V", "4a", 0.2254, 0.7417, 0.1245], ["Te", "4a", 0.0226, 0.5361, 0.8121], ["O", "4a", 0.064, 0.1731, 0.6501], ["O", "4a", 0.1005, 0.5528, 0.0465], ["O", "4a", 0.1288, 0.6334, 0.3546], ["O", "4a", 0.2282, 0.8203, 0.9325], ["O", "4a", 0.2422, 0.4214, 0.76]], "relaxed_in": "r²SCAN", "starting_structure": "a calculated one from the Materials Project"}, "ground_state": {"method": "r²SCAN", "program": "dft", "energy_above_hull_meV_per_atom": 0, "band_gap_eV": 2.65, "band_gap_with_spin_orbit_eV": 2.63, "magnetic_order": "none"}, "run_times": {"this_property": ["HSE06 single point with band energies, 2 runs (32 atoms): 24 s (8 k-points, bands at 1 k-point) and 99 s (24 k-points, bands at 6 k-points) on 16 vCPUs.", "HSE06+SOC single point with band energies (32 atoms, 8 k-points, bands at 1 k-point): 3.6 min on 32 vCPUs (Intel Xeon).", "Together these used 2.5 vCPU-hours."]}}